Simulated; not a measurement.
{"formula": "Ba2Ca2Sb2O", "space_group": "I4/mmm", "property": "Seebeck coefficient against doping and temperature", "of": {"carriers": "electrons"}, "method": {"name": "Boltzmann equation at a constant relaxation time, on HSE06's bands with spin–orbit coupling, as our own script fitted them to its levels and r²SCAN's", "program": "The DFT code and BoltzTraP2 26.3.1", "known_error": "In our tests on 16 doped crystals with gaps under 1 eV in r²SCAN, it missed 66 measured coefficients by 20 μV/K in the median, and nine in ten by under 70. Our checks add no k-points between the lines that a note describes, so a value can occasionally be off by several times what they show, above all where many bands cross near an edge, as in a supercell."}, "notes": ["Each mass is that of one parabolic band with as many electrons and the same conductivity or Seebeck coefficient. Those are of the electrons alone, and count the undoped crystal's own among them.", "The values without an axis are for grains of all orientations side by side.", "While one sign of carrier conducts, the coefficient depends on how the relaxation time changes with energy, and not on its length. The second set of values has scattering in proportion to the density of states, which in doped crystals missed measurements by more, nearly always falling short, and sometimes had the wrong sign.", "The highest power factor is sought among the dopings of 10¹⁷ to 10²¹ per cm³ that give the coefficient the carriers' own sign, and leave the Fermi level within 0.5 eV of the gap.", "Doping only moves the Fermi level in the static crystal's bands, which is crude at 10²¹ per cm³. Phonon drag and polarons are left out, and whether the crystal can be so doped or so heated isn't calculated.", "The remaining notes are on the crystal's structure and ground state.", "Without spin–orbit coupling, a narrow gap in r²SCAN+rVV10 of a compound of Sb, Te, Hg or Tl can be too wide as well as too narrow.", "With spin–orbit coupling a gap in r²SCAN+rVV10 is usually too narrow, so it needn't be nearer the real one than the gap without."], "caution": "Some of these results are doubtful; see the notes after them.", "structure": {"cell": {"a": 4.881, "c": 17.634}, "sites": [["Ba", "4e", 0, 0, 0.1651], ["Ca", "4c", 0, 0.5, 0], ["Sb", "4e", 0, 0, 0.3732], ["O", "2a", 0, 0, 0]], "relaxed_in": "r²SCAN+rVV10", "starting_structure": "a calculated one, made by putting other elements into a structure from the Materials Project or the Crystallography Open Database and relaxing it with the learned potential PET-OMat"}, "values": {"net_doping_per_cm3": [1e+18, 1e+19, 1e+20, 1e+21], "seebeck_coefficient_microvolt_per_K": {"300 K": [-323, -145, -43, null], "600 K": [-418, -228, -83, null], "900 K": [-406, -282, -119, null]}, "seebeck_coefficient_with_scattering_by_density_of_states_microvolt_per_K": {"300 K": [-272, -100, -11, null], "600 K": [-358, -170, -32, null], "900 K": [-369, -218, -58, null]}, "seebeck_coefficient_by_axis_microvolt_per_K": {"a": {"300 K": [-323, -145, -43, null], "600 K": [-418, -228, -85, null], "900 K": [-405, -284, -122, null]}, "c": {"300 K": [-328, -150, -34, null], "600 K": [-417, -225, -53, null], "900 K": [-430, -262, -71, null]}}, "conductivity_over_relaxation_time_1e18_per_ohm_m_s": {"300 K": [0.14, 1.3, 9.5, null], "600 K": [0.12, 1.1, 9.0, null], "900 K": [0.12, 1.0, 8.4, null]}, "conductivity_over_relaxation_time_by_axis_1e18_per_ohm_m_s": {"a": {"300 K": [0.19, 1.8, 13, null], "600 K": [0.17, 1.6, 13, null], "900 K": [0.17, 1.4, 12, null]}, "c": {"300 K": [0.026, 0.25, 1.9, null], "600 K": [0.023, 0.23, 1.6, null], "900 K": [0.022, 0.19, 1.3, null]}}, "undoped_seebeck_coefficient_microvolt_per_K": {"600 K": -42, "900 K": -48}, "undoped_seebeck_coefficient_with_scattering_by_density_of_states_microvolt_per_K": {"600 K": -209, "900 K": -165}, "undoped_seebeck_coefficient_by_axis_microvolt_per_K": {"a": {"600 K": -24, "900 K": -35}, "c": {"600 K": -396, "900 K": -311}}, "undoped_conductivity_over_relaxation_time_1e18_per_ohm_m_s": {"600 K": 0.003, "900 K": 0.054}, "undoped_conductivity_over_relaxation_time_by_axis_1e18_per_ohm_m_s": {"a": {"600 K": 0.0043, "900 K": 0.077}, "c": {"600 K": 0.00043, "900 K": 0.0072}}, "undoped_carriers_of_each_sign_per_cm3": {"600 K": 1.4e+16, "900 K": 2.9e+17}, "fermi_level_above_the_conduction_band_bottom_eV": {"300 K": [-0.03, 0.05, 0.24, null], "600 K": [-0.12, 0.01, 0.23, null], "900 K": [-0.23, -0.05, 0.2, null]}, "conductivity_mass_in_electron_masses": {"300 K": [0.21, 0.22, 0.3, null], "600 K": [0.24, 0.25, 0.31, null], "900 K": [0.27, 0.28, 0.34, null]}, "seebeck_mass_in_electron_masses": {"300 K": [0.26, 0.27, 0.31, null], "600 K": [0.28, 0.28, 0.31, null], "900 K": [0.29, 0.3, 0.32, null]}, "highest_power_factor_over_relaxation_time_1e10_W_per_m_K2_s": {"300 K": 2.7, "600 K": 7.1, "900 K": 12}, "doping_at_that_power_factor_per_cm3": {"300 K": 1e+19, "600 K": 4e+19, "900 K": 6e+19}, "seebeck_coefficient_at_that_power_factor_microvolt_per_K": {"300 K": -135, "600 K": -138, "900 K": -146}, "gap_of_these_bands_eV": 0.72}, "ground_state": {"method": "r²SCAN+rVV10", "program": "dft", "energy_above_hull_meV_per_atom": 0, "magnetic_order": "none"}, "notes_on_the_results": {"notes": ["The bands are r²SCAN's, corrected by a fit to HSE06's own levels at 48 k-points. Near the edges the fit misses a point that is left out of it by about 1 meV, on average.", "The bands have a gap of 0.72 eV, against a gap of 0.52 eV in r²SCAN with spin–orbit coupling. HSE06 was made self-consistent on a thin k-mesh, which can widen a narrow gap by about 0.05 eV.", "Within 0.3 eV of their bottom, the conduction bands have minima at the zone-boundary point k = (0, 0, 1) (one valley). Here k is in the reciprocal axes of the conventional cell. Valleys with a barrier of under 15 meV between them count as one. Where two bands cross, the interpolation can make the crossing look like a valley.", "The sums count the calculated bands' states within 1.2 eV of the band edges, with BoltzTraP2's limit on the Fermi function's argument (fd._FD_XMAX) set to 60. For the second set, our script finds the mean squared velocity at each energy in bins of 0.005 meV, on up to eight randomly shifted k-meshes.", "BoltzTraP2 interpolated the bands from 147 k-points that symmetry leaves distinct, and misses further points near the edges by about 1 meV. The crystal's lattice planes lie up to 8.8 Å apart, so each k-point near a band edge was put on a line of 12 across the zone, at right angles to those planes. As a check, the sums were repeated with lines of half as many, and with a Fourier series that is smoother from one line to the next, each time with other random shifts. That changes the given tables of Seebeck coefficients and conductivities by 1% or less, with a coefficient's size taken as at least 86 μV/K and at most 500.", "The undoped crystal's own electrons and holes change the coefficient by 10 μV/K or more up to 10¹⁸ per cm³ at 900 K, and the second set's often at heavier doping and lower temperature too. Those values hang on the gap, and on giving electrons and holes the same relaxation time.", "The undoped values hang on the gap, and the coefficient above all on the assumption that electrons and holes have the same relaxation time. At 600 K they hold only for a perfect crystal, since a real one's defects can outnumber so few carriers. At 300 K so few carriers cross the gap that they aren't given.", "A null Seebeck coefficient at one doping is where the Fermi level would lie over 0.5 eV beyond the gap, which wasn't calculated."]}, "run_times": {"this_property": ["r²SCAN single point, 2 runs (7 atoms): 5 s (75 k-points) and 13 s (243 k-points) on 4 vCPUs (AMD EPYC).", "r²SCAN single point with band energies, 2 runs (7 atoms, 100 k-points): 7 s (bands at 3 k-points) and 12 s (bands at 61 k-points) on 4 vCPUs (AMD EPYC).", "r²SCAN+SOC single point with band energies, 4 runs (7 atoms, 100 k-points): from 9 s (bands at 30 k-points) to 13 s (bands at 32 k-points) on 16 vCPUs (AMD EPYC), summing to 41 s.", "r²SCAN+SOC single point with band energies, 3 runs (7 atoms, 100 k-points): from 16 s (bands at 7 k-points) to 19 s (bands at 6 k-points) on 4 vCPUs (AMD EPYC), summing to 53 s.", "Gaussian-process model of a hybrid's correction to the bands, 3 runs: 1 s each on 4 vCPUs, summing to 3 s.", "HSE06+SOC single point with band energies, 2 runs (7 atoms, 25 k-points, light settings): 56 s (bands at 19 k-points) and 63 s (bands at 23 k-points) on 16 vCPUs (AMD EPYC).", "r²SCAN+SOC single point with band energies (7 atoms, 100 k-points, bands at 65 k-points): 31 s on 16 vCPUs (Intel Xeon).", "BoltzTraP2, band interpolation and Boltzmann transport, 3 runs (7 atoms, 7 bands): from 9 s to 15 s (both of those: 147 irreducible k-points) on 4 vCPUs (AMD EPYC), summing to 38 s.", "BoltzTraP2, band interpolation and search for valleys (7 atoms, 7 bands, 88 irreducible k-points): 4 s on 4 vCPUs (AMD EPYC).", "Together these used 60 vCPU-minutes."]}}